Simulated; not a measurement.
{"formula": "C21H14INO2S", "space_group": "P-1", "property": "relaxed structure and formation energy", "method": {"name": "r²SCAN+rVV10", "program": "dft", "known_error": "On molecular and organic crystals with hydrogen in our tests, none with a Hubbard U, it put 14 formation energies 0.1 eV per atom below their measured enthalpies, and made volumes 5% too small, on average. Its competing phases and elements may have used any of our builds. Put on one zero, their energies agreed within 0.13 meV per atom in nine of ten, but about one magnetic run in fifty ended in another state."}, "notes": ["The values with spin–orbit coupling rest on a further run, with no atom moved. All the others leave it out.", "The hull is built from a list of measured and predicted phases of these elements, in the same method. Most of those were relaxed by a learned potential and then loosely by DFT, which in a few left the potential's cell as it was.", "The formation energy leaves out zero-point energy, which matters with so much hydrogen.", "The cohesive energy is relative to free atoms, and not to free molecules.", "An organic compound can lie far above the hull and still keep, since its bonds change only over high barriers.", "The groups are judged by their atoms' distances, and leave out bonds to metals.", "A label such as C1 counts that element's sites, in the structure's order.", "The formation energy is relative to graphite, H₂ molecules, O₂ molecules, N₂ molecules, orthorhombic S₈ and solid I₂.", "Our list of phases has no other structure of this formula, so none was compared."], "caution": "Some of these results are doubtful; see the notes after them.", "values": {"formation_energy_eV_per_atom": -0.004, "energy_above_hull_meV_per_atom": 280, "cohesive_energy_eV_per_atom": 5.24, "band_gap_eV": 1.96, "gap_is_direct": true, "least_direct_gap_eV": 1.96, "density_g_per_cm3": 1.75, "volume_Å3_per_atom": 11.2, "magnetic_order": "none", "formation_energy_with_spin_orbit_eV_per_atom": -0.003, "band_gap_with_spin_orbit_eV": 1.93, "least_direct_gap_with_spin_orbit_eV": 1.93, "covalent_groups_of_non_metals_per_formula_unit": {"C21H14INO2S": 1}, "dimensions_of_bonding": 0, "is_polar": false, "nearest_neighbours_Å": {"C–H": 1.08, "C–N": 1.3, "C–C": 1.35, "O–S": 1.44, "C–I": 2.11}, "neighbours": {"C1, C2, C3, C5, C6, C11, C13, C14, C15, C17, C18, C19, C20 and C21": "1 H at 1.08 to 1.09 Å and 2 C at 1.38 to 1.40 Å (C–C–C 117 to 121°)", "C4, C8, C9 and C10": "3 C at 1.35 to 1.49 Å", "C7": "2 C at 1.35 and 1.47 Å (123° apart) and 1 I at 2.11 Å", "C12": "1 N at 1.30 Å and 2 C at 1.47 and 1.48 Å", "C16": "2 C at 1.38 and 1.39 Å (123° apart) and 1 S at 1.76 Å", "H1, H2, H3, H4, H5, H6, H7, H8, H9, H10, H11, H12, H13 and H14": "1 C at 1.08 to 1.09 Å", "O1 and O2": "1 S at 1.44 Å", "N": "1 C at 1.30 Å and 1 S at 1.67 Å (C–N–S 110°)", "S": "2 O at 1.44 Å (118° apart), 1 N at 1.67 Å and 1 C at 1.76 Å", "I": "1 C at 2.11 Å"}, "lowest_mixture_of_other_formulas": [{"formula": "C", "share_of_atoms": 0.487}, {"formula": "CH4", "space_group": "I-43m", "share_of_atoms": 0.188, "formation_energy_eV_per_atom": -0.258, "structure_is_from": "the Materials Project"}, {"formula": "H2O", "space_group": "R-3", "share_of_atoms": 0.15, "formation_energy_eV_per_atom": -1.067, "structure_is_from": "the Materials Project"}, {"formula": "NH4I", "space_group": "P4/nmm", "share_of_atoms": 0.15, "formation_energy_eV_per_atom": -0.499, "structure_is_from": "the Materials Project"}, {"formula": "S", "share_of_atoms": 0.025}], "energy_above_that_mixture_meV_per_atom": 280}, "structure": {"cell": {"a": 8.131, "b": 9.69, "c": 11.697, "alpha": 86.17, "beta": 83.26, "gamma": 78.6}, "sites": [["C", "2i", 0.0119, 0.0079, 0.213], ["C", "2i", 0.0025, 0.5751, 0.2297], ["C", "2i", 0.0417, 0.1127, 0.13], ["C", "2i", 0.034, 0.7181, 0.3921], ["C", "2i", 0.0752, 0.8339, 0.9476], ["C", "2i", 0.0704, 0.496, 0.1347], ["C", "2i", 0.1212, 0.1987, 0.5981], ["C", "2i", 0.1003, 0.6527, 0.2804], ["C", "2i", 0.1371, 0.0423, 0.7837], ["C", "2i", 0.1415, 0.6735, 0.486], ["C", "2i", 0.1707, 0.7692, 0.5621], ["C", "2i", 0.2092, 0.1406, 0.6983], ["C", "2i", 0.2259, 0.5331, 0.4948], ["C", "2i", 0.2252, 0.8841, 0.9453], ["C", "2i", 0.2349, 0.4967, 0.0867], ["C", "2i", 0.2512, 0.9883, 0.863], ["C", "2i", 0.2657, 0.6536, 0.2314], ["C", "2i", 0.2827, 0.7254, 0.644], ["C", "2i", 0.3353, 0.4891, 0.5781], ["C", "2i", 0.331, 0.578, 0.1342], ["C", "2i", 0.3645, 0.5855, 0.6526], ["H", "2i", -0.0056, 0.4326, 0.0995], ["H", "2i", 0.0495, 0.7528, 1.0119], ["H", "2i", 0.1239, 0.4292, 0.7314], ["H", "2i", 0.1026, 0.9686, 0.274], ["H", "2i", 0.1581, 0.152, 0.1261], ["H", "2i", 0.1096, 0.8788, 0.5544], ["H", "2i", 0.2056, 0.4584, 0.4355], ["H", "2i", 0.2877, 0.4333, 0.0134], ["H", "2i", 0.3169, 0.8433, 1.0053], ["H", "2i", 0.3084, 0.8008, 0.7005], ["H", "2i", 0.3433, 0.7127, 0.2704], ["H", "2i", 0.3996, 0.3801, 0.5838], ["H", "2i", 0.4534, 0.5525, 0.7159], ["H", "2i", 0.4583, 0.582, 0.0964], ["O", "2i", 0.431, 0.1719, 0.9151], ["O", "2i", 0.4216, 0.0269, 0.2022], ["N", "2i", 0.3586, 0.1609, 0.7119], ["S", "2i", 0.4256, 0.0723, 0.8301], ["I", "2i", 0.2627, 0.1371, 0.4407]], "relaxed_in": "r²SCAN+rVV10", "before_relaxation": {"source": "a measured one from the Crystallography Open Database", "space_group": "P-1", "cell": {"a": 8.195, "b": 10.177, "c": 11.941, "alpha": 86.94, "beta": 83.91, "gamma": 76.66}, "sites": [["C", "2i", 0.0056, 0.0028, 0.2219], ["C", "2i", 0.0277, 0.57, 0.2284], ["C", "2i", 0.0299, 0.1035, 0.1439], ["C", "2i", 0.0434, 0.711, 0.3887], ["C", "2i", 0.0862, 0.8449, 0.9325], ["C", "2i", 0.0979, 0.5016, 0.1317], ["C", "2i", 0.1108, 0.2055, 0.602], ["C", "2i", 0.1126, 0.649, 0.2789], ["C", "2i", 0.1373, 0.0454, 0.7778], ["C", "2i", 0.1504, 0.6685, 0.4832], ["C", "2i", 0.1898, 0.7626, 0.5485], ["C", "2i", 0.2019, 0.1463, 0.7006], ["C", "2i", 0.223, 0.5333, 0.5018], ["C", "2i", 0.2312, 0.8928, 0.9328], ["C", "2i", 0.2527, 0.5152, 0.0829], ["C", "2i", 0.2532, 0.9935, 0.8553], ["C", "2i", 0.2702, 0.6592, 0.2282], ["C", "2i", 0.2979, 0.723, 0.6317], ["C", "2i", 0.329, 0.494, 0.5858], ["C", "2i", 0.3369, 0.5947, 0.1306], ["C", "2i", 0.3658, 0.5874, 0.6509], ["H", "2i", 0.0404, 0.4466, 0.0997], ["H", "2i", 0.0666, 0.7774, 0.9843], ["H", "2i", 0.0786, 0.4375, 0.7401], ["H", "2i", 0.0844, 0.9685, 0.2728], ["H", "2i", 0.1262, 0.1374, 0.1427], ["H", "2i", 0.1429, 0.8539, 0.5365], ["H", "2i", 0.2002, 0.4685, 0.4575], ["H", "2i", 0.2998, 0.4701, 0.0173], ["H", "2i", 0.3105, 0.8582, 0.9833], ["H", "2i", 0.3247, 0.7874, 0.6745], ["H", "2i", 0.3312, 0.7108, 0.2611], ["H", "2i", 0.376, 0.4028, 0.5982], ["H", "2i", 0.4362, 0.5598, 0.7079], ["H", "2i", 0.4407, 0.6054, 0.0965], ["O", "2i", 0.4205, 0.1645, 0.9176], ["O", "2i", 0.4271, 0.0135, 0.2097], ["N", "2i", 0.3438, 0.1703, 0.7175], ["S", "2i", 0.4193, 0.0767, 0.829], ["I", "2i", 0.2486, 0.1383, 0.4491]]}}, "measured": ["Measured at an unlisted temperature: a = 8.195 Å, b = 10.177 Å, c = 11.941 Å, α = 86.94°, β = 83.91° and γ = 76.66° (Sun et al., Organic letters, 2015; COD 1518486). The relaxed volume is 6.9% smaller. In the measured cell, the relaxed fractional coordinates put every atom but H within 0.27 Å of its measured place, and every H within 0.44 Å. A measured place of H is often rough, above all where it was found with X-rays, which hardly see H and put it too near the atom that it is bonded to."], "notes_on_the_results": {"notes": ["DFT reaches this structure both by itself and after a learned potential has taken the relaxation's first steps. No distortion of lower symmetry was looked for, except any that an order of spins or orbitals brings, so the crystal may be unstable against one.", "Its volume ends 7% smaller than in the measured structure from which it began. The calculation leaves out thermal and zero-point expansion.", "The strongest bonds, judged by their lengths, form separate C₂₁H₁₄O₂NSI groups, and the shortest contact between those is H–H at 2.28 Å. Between atoms other than H it is C–C at 3.09 Å.", "No moments survive from a start with parallel spins.", "The band gap is direct, at the zone-boundary point k = (0.5, 0.5, 0.5). Here k is in the reciprocal axes of the conventional cell.", "In our tests on crystals of molecules, so narrow a gap in r²SCAN+rVV10 was typically 25 to 40% narrower than HSE06's, which may itself be too narrow."]}, "run_times": {"relaxation_and_ground_state": ["The learned potential PET-MAD, first guess at the structure, which DFT may not use (80 atoms): 58 s on 4 vCPUs (AMD EPYC).", "r²SCAN+rVV10 single point, 3 runs (80 atoms): from 9 s (8 k-points) to 20 s (12 k-points, spin-polarised) on 16 vCPUs, summing to 47 s.", "r²SCAN+rVV10 relaxation, 5 runs (80 atoms): from 13 s (12 k-points, 2 steps) to 49 s (12 k-points, 14 steps) on 16 vCPUs, summing to 2.2 min.", "r²SCAN+rVV10 single point with band energies, 3 runs (80 atoms, 12 k-points): from 22 s (bands at 15 k-points) to 47 s (bands at 75 k-points) on 16 vCPUs (Intel Xeon), summing to 1.7 min.", "r²SCAN+rVV10+SOC single point with band energies (80 atoms, 8 k-points, bands at 12 k-points): 55 s on 16 vCPUs (Intel Xeon).", "Together these used 94 vCPU-minutes."]}}